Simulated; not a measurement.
{"formula": "CaBr2", "space_group": "Pnnm", "property": "lattice thermal conductivity", "of": {"temperature_K": 600}, "method": {"name": "the phonons' Boltzmann equation with three-phonon, four-phonon and isotope scattering, and wave-like tunnelling between branches, on forces from r²SCAN+rVV10", "program": "The DFT code, phono3py 4.13 and FourPhonon 1.3, with our own scripts for the force constants", "known_error": "In our tests near 300 K, some in PBEsol, crystals that were too anharmonic for this method or had imaginary modes came out at 0.3 to 4 times the measured value."}, "notes": ["Wavevectors q are in the reciprocal axes of the conventional cell.", "The remaining notes are on the crystal's structure and ground state.", "A real form can lie above another if it is made at high pressure or temperature. DFT can also misrank two forms, as r²SCAN puts rutile above anatase, and hcp Co above bcc.", "The gap of a halide in r²SCAN+rVV10 is typically 25 to 35% too narrow, by our tests."], "caution": "Some of these results are doubtful; see the notes after them.", "structure": {"cell": {"a": 6.497, "b": 6.896, "c": 4.299}, "sites": [["Ca", "2a", 0, 0, 0], ["Br", "4g", 0.2562, 0.3432, 0]], "relaxed_in": "r²SCAN+rVV10", "starting_structure": "a measured one from the Crystallography Open Database"}, "values": {"conductivity_W_per_m_K": null}, "ground_state": {"method": "r²SCAN+rVV10", "program": "dft", "energy_above_hull_meV_per_atom": 6, "magnetic_order": "none"}, "notes_on_the_results": {"notes": ["The conductivity isn't settled, since in displacements as large as thermal motion's at 600 K the cubic forces are 37.1% of the harmonic ones, and we trust force constants of the lattice at rest only up to 30%. The fitted force constants give no imaginary phonon.", "Its phonons' widths are on average 8.6% of their frequencies, where we trust this perturbation theory only up to 8%. Without four-phonon scattering, whose calculated rates are unsure once they are so high, the mean width would be 4.1%. The solution itself came to 0.77 W/(m K), as a mean over directions. That and the figures below may be far off, and count as no values. In our tests, crystals that were too anharmonic mostly came out at 0.4 to 0.9 times their measured conductivities, but CuI at 4 times. The force constants were fitted to the forces in 156 randomly displaced supercells, with Born charges found by perturbation theory with r²SCAN.", "By direction, the solution came to 0.69 W/(m K) along a, 0.80 along b and 0.83 along c.", "The heat capacity is 1.28 MJ/(m³ K). In displacements as large as classical thermal motion's, the cubic forces are 37% of the harmonic ones. The strongest bonds set that figure, which says little of a loosely held atom. Over all the modes, most of which carry little heat, the phonons' widths are on average 8.6% of their frequencies, and would be 4.1% without four-phonon scattering. Four-phonon collisions make 34% of the scattering of those that carry the heat.", "Half of the heat is carried by phonons below 47 cm⁻¹, and nine tenths below 132, in a spectrum that reaches 262 and whose widest gap runs from 158 to 174. Half is carried by free paths of over 2.8 nm, in modes that hold 4.9% of the heat capacity. Half is carried by phonons that are faster than 1.6 km/s, and half by those that live longer than 1.7 ps. These medians follow whichever modes still carry the heat, so more scattering can raise them.", "By frequency, in steps of 20 cm⁻¹ from zero, the shares of the heat are 20, 25, 14, 13, 9, 4, 7, 1, 0 and 2%, with 5% above 200. By branch, counted from the lowest at each wavevector, the first 6 carry 23, 18, 9, 5, 5 and 4%, and the other 12 together 36%.", "These are the 8 modes with the largest shares of the heat on this mesh of 2,057 wavevectors, each with its number of equivalent wavevectors, its frequency, speed and lifetime, and their joint share: branch 2 at q = (1/11, 1/11, 1/17), ×8, 16 cm⁻¹, 2.0 km/s, 19 ps, 1.6%; branch 1 at q = (0, 1/11, 1/17), ×4, 11 cm⁻¹, 1.8 km/s, 38 ps, 1.3%; branch 2 at q = (0, 0, 1/17), ×2, 8 cm⁻¹, 1.8 km/s, 52 ps, 1.1%; branch 1 at q = (0, 1/11, 0), ×2, 8 cm⁻¹, 1.8 km/s, 55 ps, 1.1%; branch 1 at q = (1/11, 0, 1/17), ×4, 12 cm⁻¹, 1.8 km/s, 29 ps, 1.0%; branch 3 at q = (0, 0, 1/17), ×2, 16 cm⁻¹, 3.4 km/s, 13 ps, 0.9%; branch 1 at q = (1/11, 1/11, 1/17), ×8, 11 cm⁻¹, 1.5 km/s, 19 ps, 0.8%; branch 1 at q = (0, 0, 1/17), ×2, 7 cm⁻¹, 1.6 km/s, 49 ps, 0.8%. The modes nearest Γ also stand for the longer waves that the mesh misses, so their shares, and those of the lowest frequencies, depend on the mesh. The four-phonon rates are sampled at random, so the lifetime and share of a mode that is scattered mostly that way can be far off.", "It would be 53% higher without four-phonon scattering, the same with one isotope of each element, and 1% lower by relaxation times, which treat every collision as resisting the flow. Tunnelling between modes gives 22% of it, or 0.17 W/(m K), which is left out of the shares of the heat above. Our own correction for the longest sound waves, which phono3py's mesh samples poorly, gives 5% of the conductivity. In grains of 100 nm, whose walls scatter every phonon, it is 0.72 W/(m K), or 94% as much. That includes 0.17 W/(m K) of tunnelling, which was calculated again with the walls' scattering added to the modes' widths. Of the heat in those grains, tunnelling aside, half is carried below 52 cm⁻¹ and nine tenths below 135, and the lowest three branches carry 45%. With tunnelling, the conductivity within such a grain is 0.64 W/(m K) along a, 0.74 along b and 0.77 along c. Tunnelling isn't calculated again for the mean values without four-phonon scattering and with one isotope of each element, but is held at 0.17 W/(m K).", "By the fitted force constants, the lowest optical mode at Γ is 44 cm⁻¹, with 100% of its kinetic energy on Br; and the lowest mode of the waves that double the cell, at q = (1/2, 0, 0), is 34 cm⁻¹, with 98% of its kinetic energy on Br. Under 40 cm⁻¹ the fit can be off by tens of cm⁻¹, and can hide a weak instability. A mode can be low because its atoms are heavy, so these shares needn't show which atom is held most loosely.", "At 600 K its phonons are strongly damped. Heat then also shifts their frequencies, which is left out, and can change the value by a third or more.", "A separate calculation of its harmonic spectrum, by frozen waves, found no imaginary mode at its own wavevectors.", "The remaining notes are on the crystal's structure and ground state.", "The crystal lies 6 meV per atom above another structure of this formula, one from Alexandria in space group R-3m."]}, "run_times": {"this_property": ["Drawing of randomly displaced supercells: 1 s on 4 vCPUs (AMD EPYC).", "r²SCAN+rVV10 single point, 142 runs: from 6 s (18 atoms, 4 k-points) to 17 s (30 atoms, 6 k-points) on 4 vCPUs (AMD EPYC), summing to 26 min.", "r²SCAN+rVV10 single point, 18 runs (30 atoms): from 6 s (8 k-points) to 10 s (2×2×2 k-mesh) on 16 vCPUs (AMD EPYC), summing to 2.2 min.", "r²SCAN DFPT permittivity and Born charges with their ground state (6 atoms, 48 k-points, further k-points of its own for the field's response): 16 s on 4 vCPUs (AMD EPYC).", "phono3py and FourPhonon, phonon Boltzmann transport with three-phonon scattering and randomly sampled four-phonon processes, after a fit of force constants to given forces (6 atoms, 2,057 three-phonon q-points): 4.7 min on 16 vCPUs (AMD EPYC).", "Together these used 3.6 vCPU-hours."]}}